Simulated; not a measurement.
{"formula": "PtS", "space_group": "P4_2/mmc", "property": "infrared spectrum", "method": {"name": "r²SCAN, from the harmonic vibrations at Γ and the Born charges", "program": "dft", "known_error": "In our tests of r²SCAN on 200 measured infrared and Raman lines of 41 crystals, half of the frequencies were within 1.6% and nine in ten within 7%, soft ones worst, but no intensity was compared with a measurement."}, "notes": ["The lines are at their harmonic, transverse frequencies. Stability away from Γ wasn't calculated. Intensities are areas, averaged over directions and for a mole of the formula as it's written. A relative one has the largest as 100, and is null where symmetry forbids the line. Brackets give the direction of the field that is absorbed. Only the main shares of the kinetic energy are given. A line with no motion named may still stretch bonds.", "The values leave out spin–orbit coupling."], "caution": "Some of these results are doubtful; see the notes after them.", "values": {"infrared_active_lines": 3, "strongest_line_cm-1": 109, "its_intensity_km_per_mol": 20.6, "total_intensity_km_per_mol": 48.6, "highest_polar_longitudinal_frequency_cm-1": 406, "lines": [{"frequency_cm-1": 109, "symmetry": "Eu (⊥ c)", "relative_intensity": 100, "raman_active": false, "kinetic_energy": "Pt 98%"}, {"frequency_cm-1": 164, "symmetry": "B2u", "relative_intensity": null, "raman_active": false, "kinetic_energy": "Pt 100%"}, {"frequency_cm-1": 318, "symmetry": "Eg", "relative_intensity": null, "raman_active": true, "kinetic_energy": "S 100%"}, {"frequency_cm-1": 401, "symmetry": "A2u (∥ c)", "relative_intensity": 53, "raman_active": false, "kinetic_energy": "S 86%", "motion": "stretches Pt–S"}, {"frequency_cm-1": 404, "symmetry": "Eu (⊥ c)", "relative_intensity": 82, "raman_active": false, "kinetic_energy": "S 84%, Pt 16%", "motion": "stretches Pt–S"}, {"frequency_cm-1": 474, "symmetry": "B1g", "relative_intensity": null, "raman_active": true, "kinetic_energy": "S 100%", "motion": "stretches Pt–S"}]}, "structure": {"cell": {"a": 3.495, "c": 6.112}, "sites": [["Pt", "2c", 0, 0.5, 0], ["S", "2e", 0, 0, 0.25]], "relaxed_in": "r²SCAN", "starting_structure": "a measured one from the Crystallography Open Database"}, "ground_state": {"method": "r²SCAN", "program": "dft", "energy_above_hull_meV_per_atom": 0, "magnetic_order": "none"}, "notes_on_the_results": {"notes": ["By symmetry, the optical modes are B1g + Eg, seen in Raman spectra alone; A2u + 2Eu, seen in infrared spectra alone; and B2u, seen in neither.", "The second strongest line, at 404 cm⁻¹, is 82% as strong as the strongest, so a small error could make them change places.", "The Born charges, as means over directions and each element's atoms, are −0.56 for Pt and 0.56 for S.", "The remaining notes are on the crystal's structure and ground state.", "Learned potentials relaxed some other structures of this formula and put them higher, and DFT didn't calculate them, so one may still be lower.", "At its size, the gap in r²SCAN is typically 20 to 40% too narrow, by our tests, and can be under half the real one."]}, "run_times": {"this_property": ["r²SCAN DFPT Γ-point phonons, permittivity and Born charges with their ground state (4 atoms, 486 k-points, 800-point k-mesh for the field's response in a reduced basis): 63 s on 16 vCPUs (AMD EPYC)."]}}